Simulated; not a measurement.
{"formula": "CrSn2F6", "space_group": "P-1", "property": "band gap", "method": {"name": "HSE06, without phonons or spin–orbit coupling, but for the values that name the coupling", "program": "dft", "known_error": "In our tests on 44 magnetic insulators of 3d metals, HSE06 missed the measured gap, mostly an edge of absorption, by 0.7 eV on average, and was usually too wide."}, "notes": ["Whether the gap is direct is judged in the zone of the magnetic cell, which is twice as large as the crystal's primitive cell and folds its bands.", "Excitations within a partly filled d shell can absorb light far below this gap.", "That is with the moments along c, and is only an estimate, since a magnet's band edges may be other states in the two methods.", "The remaining notes are on the crystal's structure and ground state.", "r²SCAN+U+rVV10 can choose the wrong magnetic order, or give one to a crystal that really has none."], "caution": "The crystal's structure or ground state is in some doubt; see the notes after the results.", "values": {"band_gap_eV": 4.09, "gap_type": "direct", "least_direct_gap_eV": 4.09, "band_gap_with_spin_orbit_eV": 4.07, "sizes_of_the_largest_moments_within_atomic_spheres_μB": {"Cr": 3.04}}, "structure": {"cell": {"a": 4.333, "b": 5.299, "c": 6.578, "alpha": 111.66, "beta": 98.27, "gamma": 91.94}, "sites": [["Cr", "1a", 0, 0, 0], ["Sn", "2i", 0.3865, 0.3245, 0.6703], ["F", "2i", 0.2232, 0.3261, 0.2355], ["F", "2i", 0.303, 0.7743, 0.0847], ["F", "2i", 0.2857, 0.8573, 0.5387]], "relaxed_in": "r²SCAN+U+rVV10 (U = 1 eV on Cr)", "starting_structure": "a calculated one from the Alexandria database"}, "ground_state": {"method": "r²SCAN+U+rVV10", "program": "dft", "energy_above_hull_meV_per_atom": 110, "band_gap_eV": 2.94, "band_gap_with_spin_orbit_eV": 2.93, "magnetic_order": "antiferromagnetic", "kind_of_order_is_decided_in_this_method": false}, "notes_on_the_results": {"notes": ["The gap with spin–orbit coupling is HSE06's, less the 0.02 eV that the coupling takes from the gap in r²SCAN+U+rVV10 on this structure.", "The remaining notes are on the crystal's structure and ground state.", "Started from a learned potential's guess instead, DFT relaxes the crystal into another form, with space group P-1 and 15.39 Å³ per atom, which is 16 meV per atom lower, and which the energy above the hull doesn't count."]}, "run_times": {"this_property": ["HSE06 single point with band energies (18 atoms, 3×3×3 k-mesh, bands at 9 k-points, spin-polarised): 33 s on 16 vCPUs (AMD EPYC)."]}}